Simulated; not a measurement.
{"formula": "Zr4Pt2N", "space_group": "Fd-3m", "property": "Bader charges", "method": {"name": "r²SCAN, with Bader's analysis of the density", "program": "our DFT code", "known_error": "In our tests on over 100 crystals, our DFT code's and VASP's mean charges of an element differed by 0.01 e in the median, and by about 0.3 e at most, in perchlorates, where our DFT code's match a calculation with all the electrons."}, "notes": ["A Bader charge is not an oxidation state: in a salt it's usually smaller, and in an alloy it also counts how the atoms share the space.", "Our own script averages the atoms' charges, and gives any maximum of the density on a bond between two like atoms of a non-metal or metalloid to those atoms.", "Electrons between the atoms, as in an electride, count as an atom's unless the density has a maximum there.", "The values leave out spin–orbit coupling."], "values": {"mean_charges_e": {"Zr": 1.63, "Pt": -2.32, "N": -1.89}, "mean_basin_volumes_Å3": {"Zr": 13.9, "Pt": 27.1, "N": 12.7}}, "structure": {"origin_choice": 2, "cell": {"a": 12.514}, "sites": [["Zr", "16c", 0, 0, 0], ["Zr", "48f", 0.4427, 0.125, 0.125], ["Pt", "32e", 0.2194, 0.2194, 0.2194], ["N", "16d", 0.5, 0.5, 0.5]], "relaxed_in": "r²SCAN", "starting_structure": "a calculated one from the Materials Project"}, "ground_state": {"method": "r²SCAN", "program": "our DFT code", "energy_above_hull_meV_per_atom": 1, "magnetic_order": "none"}, "run_times": {"this_property": ["Our DFT code, r²SCAN single point with Bader charges (28 atoms, 6×6×6 k-mesh): 15 s on 16 vCPUs (AMD EPYC)."]}}